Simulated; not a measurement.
{"title": "On MnCl₂(10-14), one Mn atom takes 1 Me₂amd in exchange for the surface's halide", "sort": "ligand exchange", "process": "A model of a step in thermal atomic layer etching. Materials and reagents are varied systematically, so this pair needn't be a known or workable etch.", "surface": "MnCl₂(10-14). The reacting atom is one of the top Mn atoms, chosen for its low coordination. It starts with 5 Cl as neighbours, of which no Cl is terminal.", "notation": "Each energy is that of its equation's right side less the left, so it's negative where energy is released. What isn't in square brackets is a gas. Me₂amd is N,N'-dimethylacetamidinate.", "series": [{"series": "On chlorides, heavier halides and chlorinated surfaces, a metal atom takes 1 Me₂amd in exchange for the surface's halide", "what_changes": "the surface", "here": "MnCl₂(10-14)"}, {"series": "On the (10-14) face of a dichloride of the CdCl₂ type, a metal atom takes 1 Me₂amd in exchange for the surface's halide", "what_changes": "the compound", "here": "MnCl₂"}, {"series": "On MnCl₂(10-14), one Mn atom takes 1 of an anionic ligand in exchange for the surface's halide", "what_changes": "the ligand", "here": "Me₂amd"}, {"series": "On MnCl₂(10-14), one Mn atom takes one Me₂amd after another", "what_changes": "their number", "here": 1}], "method": {"slab": "The slab was cut from the crystal, at r²SCAN+rVV10's lattice, as a stoichiometric and nonpolar one whose ending the learned potential PET-MAD chose. Both its sides were relaxed in r²SCAN+rVV10 before its lowest atoms were held. Its ions start in high spin, all parallel. The searches for lower electronic states keep that order, and no Hubbard U is used. For this record DFT relaxed all but the 18 held atoms of the slab's 72 (Mn₂₄Cl₄₈), in a periodic cell of 13.15 by 13.15 Å at 66° (1.58 nm²) that is 27.5 Å high.", "dft": "Plane-wave PAW DFT in our DFT code, with a cutoff of 570 eV (around which the plane waves fade out), the Γ point alone, Gaussian smearing of 0.02 eV and a dipole correction. Each gas is one molecule in a box, at the same cutoff. Structures were converged on r²SCAN+rVV10's own forces, to 0.03 eV/Å unless a doubt says otherwise, by our optimiser, in which a learned potential only chooses the next point. Each energy is then a single point with a search for lower electronic states, magnetic ones included. The values in HSE06-D3(BJ), rev-vdW-DF2, RPBE and ωB97M-V are such single points on r²SCAN+rVV10's structures, and not those methods' own minima or saddles. RPBE has no dispersion term, so can put a state that dispersion binds, as it does a large adsorbed molecule, far too high.", "search": "Each changed surface was searched with the potential PET-MAD-S 1.6, learned from r²SCAN without spin, with D3(BJ) added, in 144 to 480 relaxations from random starts, short hot dynamics, ligands placed anew and hops of anions. That potential was shown Mg in place of Mn. The lowest forms were then annealed and ranked again by a second learned potential, for further starts. Only forms in which every ligand is whole and bonded to the reacting atom, and no other metal atom has moved by over 1.6 Å, were counted. Those counts include a deeper search, from new starts and with more moves of anions, for the surface without its Mn atom and 2 Cl. The vacancy was also searched without the limit on moves, which gained 0.1 eV at most. Molecules' shapes and spins were searched with the learned potential OrbMol-v2. DFT relaxed the lowest one or few of each, and its own lowest is given. A lower form may exist.", "crystal": "The bulk crystal is MnCl₂ in the space group R-3m, relaxed in r²SCAN+rVV10, with a 7×7×7 mesh of k-points. It starts as a ferromagnet, and its largest moment in μB ends at 4.6 in HSE06-D3(BJ), 4.6 in RPBE, 4.5 in rev-vdW-DF2, 4.6 in r²SCAN+rVV10 and 4.6 in ωB97M-V."}, "known_errors": ["This sort missed our check against the temperatures at which chlorosilanes and TiCl₄ begin to etch fluoride powders, which tests only an order. Over 17 cases, the energy of an atom's whole removal from one flat face in r²SCAN+rVV10 put 28 of 38 like pairs (74%) in the measured order, where the mark was 75% and chance gives 50%. Those cases rest on seven slabs, and no other ligand or sort of surface was tested.", "A search with twice the effort and another seed led DFT to a form of one of the changed surfaces over 0.1 eV lower in 11 of 46 repeated cases (by up to 1.33 eV). Those repeats were made without any deeper search. On halides, slabs with 1.5 to 2.1 times the atoms changed 12 cases' energies by 0.076 eV on average (2.1% of their mean size), and by at most 0.22. VASP, on the same structures and where it found the same total moments, changed 26 cases' energies by 0.035 eV on average (1.3% of their mean size), and by at most 0.18. A finer k-mesh changed 24 cases' energies by 0.007 eV on average (0.2% of their mean size), and by at most 0.08.", "With two or more ligands on the atom, one search alone can miss a far lower form. ", "Molecules and crystals passed our check of the changes between like cases, against measured or tabulated enthalpies, which include the vibrations that these energies lack. r²SCAN+rVV10's mean errors, with their shares of the enthalpies' mean size, were 0.17 eV (5%) for 19 sublimations of halides, 0.10 eV (9%) for 13 gaseous dimers and adducts, 0.31 eV (33%) for 9 gas reactions that each exchange two to four F for Cl (half of it from InF₃ alone) and 0.33 eV (35%) for 4 reactions that form gaseous acetylacetonates. In the first two groups its values mostly lie above the enthalpies. On r²SCAN+rVV10's structures the four shares were 4, 8, 50 and 52% in HSE06-D3(BJ); 11, 10, 39 and 46% in rev-vdW-DF2; 43, 42, 41 and 53% in RPBE; 4, 5, 35 and 24% in ωB97M-V.", "Energies are electronic ones, extrapolated to no smearing, with no zero-point, thermal or entropy terms and no spin–orbit coupling. They hold for this slab and coverage, and the slab's size wasn't varied for this case.", "These are differences between minima. No barrier was calculated, nor any decomposition of the ligands, and each gas is the one written molecule, though some would condense or form larger ones."], "values": [{"quantity": "energy to take up the last ligand from its acid", "definition": "[the starting surface] + H(Me₂amd) → [the surface with 1 Me₂amd on its Mn atom and 1 Cl fewer] + HCl", "eV": {"r²SCAN+rVV10": 0.45, "HSE06-D3(BJ)": 0.5, "rev-vdW-DF2": 0.41, "RPBE": 0.95, "ωB97M-V": 0.42}, "agreement": "The 4 methods with dispersion agree on the sign, and span 0.09 eV, or 20% of r²SCAN+rVV10's value. RPBE, without dispersion, has the same sign as r²SCAN+rVV10."}, {"quantity": "energy for the atom to leave with its ligands", "definition": "[the surface with 1 Me₂amd on its Mn atom and 1 Cl fewer] → [the surface without its Mn atom and 2 Cl] + MnCl(Me₂amd)", "eV": {"r²SCAN+rVV10": 2.73, "HSE06-D3(BJ)": 2.89, "rev-vdW-DF2": 2.26, "RPBE": 0.62, "ωB97M-V": 3.02}, "agreement": "The 4 methods with dispersion agree on the sign, and span 0.76 eV, or 28% of r²SCAN+rVV10's value. RPBE, without dispersion, has the same sign as r²SCAN+rVV10."}, {"quantity": "energy for the atom to leave as its plain halide", "definition": "[the starting surface] → [the surface without its Mn atom and 2 Cl] + MnCl₂", "eV": {"r²SCAN+rVV10": 2.81, "HSE06-D3(BJ)": 3.01, "rev-vdW-DF2": 2.31, "RPBE": 1.07, "ωB97M-V": 3.09}, "agreement": "The 4 methods with dispersion agree on the sign, and span 0.78 eV, or 28% of r²SCAN+rVV10's value. RPBE, without dispersion, has the same sign as r²SCAN+rVV10."}, {"quantity": "energy of the whole removal from this site", "definition": "[the starting surface] + H(Me₂amd) → [the surface without its Mn atom and 2 Cl] + MnCl(Me₂amd) + HCl", "eV": {"r²SCAN+rVV10": 3.19, "HSE06-D3(BJ)": 3.39, "rev-vdW-DF2": 2.67, "RPBE": 1.57, "ωB97M-V": 3.43}, "agreement": "The 4 methods with dispersion agree on the sign, and span 0.76 eV, or 24% of r²SCAN+rVV10's value. RPBE, without dispersion, has the same sign as r²SCAN+rVV10."}, {"quantity": "energy of the whole removal from the bulk crystal", "definition": "[one Mn atom's share of the bulk crystal] + H(Me₂amd) → MnCl(Me₂amd) + HCl", "eV": {"r²SCAN+rVV10": 2.67, "HSE06-D3(BJ)": 2.79, "rev-vdW-DF2": 2.26, "RPBE": 1.36, "ωB97M-V": 2.82}, "agreement": "The 4 methods with dispersion agree on the sign, and span 0.56 eV, or 21% of r²SCAN+rVV10's value. RPBE, without dispersion, has the same sign as r²SCAN+rVV10."}], "states": {"about": "All of these are r²SCAN+rVV10's, unless a key names another method. An atom's number is its place in the cell, and a bonded neighbour is any atom within about 1.3 times the sum of the covalent radii. Atoms' moments are Hirshfeld's. A slab's gap and edges are those of the whole thin slab at its k-points, surface states and underside included, so they aren't the material's own. Where a molecule has no bound empty level, its LUMO is a state of its box. The dipole is the whole cell's, and is positive where its positive end is on top. Numbers differ from state to state. Positions are those of the reacting atom, its ligands and their bonded neighbours, or of the atoms around a vacancy, with the vacuum along +z.", "each": [{"state": "the starting surface", "formula": "Mn₂₄Cl₄₈", "bonded_neighbours_Å": {"Mn10": "Cl62 2.41, Cl61 2.41, Cl28 2.46, Cl59 2.59, Cl60 2.59"}, "bonds_that_tie_it_to_the_surface_Å": {"Mn10": [2.41, 2.41, 2.46, 2.59, 2.59]}, "bader_charges_e": {"Mn10": 1.41}, "moments_muB": {"cell": 120.0, "Mn10": 4.63, "sizes on the other Mn": "4.61 to 4.63"}, "gap_eV": {"r²SCAN+rVV10": 2.5, "HSE06-D3(BJ)": 4.2}, "band_edges_from_the_vacuum_eV": {"r²SCAN+rVV10": {"highest_filled": -6.2, "lowest_empty": -3.71}, "HSE06-D3(BJ)": {"highest_filled": -7.09, "lowest_empty": -2.89}}, "dipole_e_Å": 0.0, "positions_Å": "Mn10 12.88 0.41 13.81; Cl28 13.06 0.14 11.37; Cl59 15.41 -0.12 13.95; Cl60 12.34 -2.12 13.95; Cl61 13.61 2.65 14.31; Cl62 10.54 0.65 14.31"}, {"state": "the surface with 1 Me₂amd on its Mn atom and 1 Cl fewer", "formula": "Mn₂₄C₄H₉N₂Cl₄₇", "bonded_neighbours_Å": {"Mn10": "N76 2.13, N72 2.27, Cl61 2.50, Cl60 2.59, Cl28 2.60, Cl59 2.69"}, "bonds_that_tie_it_to_the_surface_Å": {"Mn10": [2.5, 2.59, 2.6, 2.69]}, "ligands'_bonds_to_metal_atoms_Å": ["Me₂amd: N72–Mn10 2.27, N72–Mn22 2.13, N76–Mn10 2.13"], "rise_from_its_starting_place_Å": 0.42, "bader_charges_e": {"Mn10": 1.43, "N72": -1.29, "N76": -1.32, "sum over the ligands": -0.6}, "moments_muB": {"cell": 120.0, "Mn10": 4.6, "sizes on the other Mn": "4.60 to 4.64"}, "gap_eV": {"r²SCAN+rVV10": 1.83, "HSE06-D3(BJ)": 3.49}, "band_edges_from_the_vacuum_eV": {"r²SCAN+rVV10": {"highest_filled": -4.83, "lowest_empty": -3.0}, "HSE06-D3(BJ)": {"highest_filled": -5.68, "lowest_empty": -2.19}}, "dipole_e_Å": 0.6, "positions_Å": "Mn10 13.12 0.10 14.23; Mn22 16.00 2.11 13.98; Cl28 13.13 0.08 11.63; Cl59 15.75 -0.40 13.94; Cl60 12.33 -2.36 14.03; Cl61 10.67 0.56 14.38; N72 14.00 2.12 14.73; C73 13.36 3.40 14.39; C74 13.89 1.76 16.07; C75 13.99 2.79 17.15; N76 13.67 0.50 16.25; C77 13.62 -0.11 17.57; H78 12.29 3.36 14.61; H79 13.79 4.26 14.90; H80 13.46 3.56 13.32; H81 14.73 3.54 16.90; H82 14.24 2.34 18.11; H83 13.03 3.30 17.25; H84 13.54 -1.19 17.46; H85 14.52 0.11 18.16; H86 12.75 0.24 18.14"}, {"state": "H(Me₂amd)", "formula": "C₄H₁₀N₂", "other_starts_relaxed_by_dft_lie_higher_by_eV": [0.05], "bonded_neighbours_Å": {"H1": "N2 1.00"}, "bader_charges_e": {"H1": 0.39, "N6": -1.24}}, {"state": "HCl", "formula": "HCl", "bonded_neighbours_Å": {"H1": "Cl2 1.28"}, "bader_charges_e": {"H1": 0.29, "Cl2": -0.29}}, {"state": "the surface without its Mn atom and 2 Cl", "formula": "Mn₂₃Cl₄₆", "bonded_neighbours_Å": {"Cl27": "Mn22 2.41, Mn23 2.41", "Cl58": "Mn21 2.30, Mn22 2.53", "Cl59": "Mn14 2.30, Mn23 2.53", "Mn22": "Cl27 2.41, Cl58 2.53, Cl52 2.53, Cl57 2.61, Cl48 2.61, Cl46 2.66", "Mn23": "Cl27 2.41, Cl59 2.53, Cl52 2.53, Cl44 2.61, Cl55 2.61, Cl50 2.66", "Mn21": "Cl58 2.30, Cl63 2.35, Cl57 2.43, Cl56 2.44", "Mn14": "Cl59 2.30, Cl60 2.35, Cl44 2.43, Cl45 2.44"}, "moments_muB": {"cell": 115.0, "sizes on the other Mn": "4.60 to 4.63"}, "gap_eV": {"r²SCAN+rVV10": 2.47, "HSE06-D3(BJ)": 4.17}, "dipole_e_Å": 0.17, "positions_Å": "Mn14 9.83 -2.12 13.86; Mn21 16.43 2.19 13.86; Mn22 15.44 -0.28 11.58; Mn23 12.49 -2.21 11.58; Cl27 13.07 0.13 11.41; Cl58 15.49 0.10 14.08; Cl59 12.12 -2.10 14.08"}, {"state": "MnCl(Me₂amd)", "formula": "MnC₄H₉N₂Cl", "bonded_neighbours_Å": {"Mn1": "N7 2.06, N3 2.07, Cl2 2.20"}, "bader_charges_e": {"Mn1": 1.35, "Cl2": -0.72, "N3": -1.33, "N7": -1.33}, "moments_muB": {"molecule": 5.0, "Mn1": 4.65, "Cl2": 0.13}, "homo_lumo_gap_eV": {"r²SCAN+rVV10": 2.96, "HSE06-D3(BJ)": 4.07}, "positions_Å": "Mn1 8.37 9.58 7.23; Cl2 6.31 9.68 6.43; N3 9.94 8.38 7.80; C4 10.45 7.03 7.95; C5 10.67 9.45 8.11; C6 12.06 9.40 8.65; N7 10.03 10.60 7.90; C8 10.65 11.87 8.18; H9 9.68 6.33 7.64; H10 10.71 6.79 8.98; H11 11.33 6.84 7.32; H12 12.11 9.92 9.61; H13 12.74 9.94 7.97; H14 12.42 8.39 8.77; H15 10.90 11.99 9.25; H16 11.58 12.02 7.61; H17 9.97 12.67 7.92"}, {"state": "MnCl₂", "formula": "MnCl₂", "bonded_neighbours_Å": {"Mn1": "Cl2 2.16, Cl3 2.16"}, "bader_charges_e": {"Mn1": 1.31, "Cl3": -0.66}, "moments_muB": {"molecule": 5.0, "Mn1": 4.75, "Cl2": 0.13, "Cl3": 0.13}}]}, "run_times": ["r²SCAN+rVV10 relaxation in our DFT code, with the learned potential PET-MAD choosing the steps, 4 runs (69 to 86 atoms): 179 to 388 s each on 16 vCPUs (AMD EPYC, Intel Xeon).", "r²SCAN+rVV10 single point in our DFT code, with a search for lower electronic states, 4 runs (69 to 86 atoms): 123 to 280 s each on 16 vCPUs (AMD EPYC, Intel Xeon).", "search for low forms with the learned potential PET-MAD and D3(BJ), 5 runs (69 to 86 atoms): 584 to 1,474 s each on 16 vCPUs (AMD EPYC, Intel Xeon).", "search for low forms with the learned potential PET-MAD and D3(BJ) (72 atoms): 858 s on 32 vCPUs (AMD EPYC).", "rev-vdW-DF2 single point in our DFT code, with a search for lower electronic states, 4 runs (69 to 86 atoms): 45 to 88 s each on 16 vCPUs (AMD EPYC).", "RPBE single point in our DFT code, with a search for lower electronic states, 4 runs (69 to 86 atoms): 33 to 126 s each on 16 vCPUs (AMD EPYC, Intel Xeon).", "HSE06-D3(BJ) single point in our DFT code, with a search for lower electronic states, 3 runs (69 to 72 atoms): 20 to 24 s each on one H200.", "ωB97M-V single point in our DFT code, with a search for lower electronic states, 2 runs (69 to 72 atoms): 53 to 66 s each on one H200.", "anneals by molecular dynamics, and relaxations with a learned potential, and not DFT, 3 runs (69 to 86 atoms): 101 to 120 s each on one shared H100.", "HSE06-D3(BJ) single point in our DFT code, with a search for lower electronic states (86 atoms): 1,059 s on 16 vCPUs (Intel Xeon).", "a run of our DFT code that needed more memory (86 atoms): 795 s on 16 vCPUs (AMD EPYC).", "ωB97M-V single point in our DFT code, with a search for lower electronic states, 2 runs (69 to 86 atoms): 72 to 73 s each on one H100.", "search for a molecule's low forms with the learned potential OrbMol-v2, 4 runs (2 to 17 atoms): 9 to 145 s each on 8 vCPUs (AMD EPYC, Intel Xeon).", "r²SCAN+rVV10 relaxation of a molecule in our DFT code, with the learned potential OrbMol-v2 choosing the steps, 5 runs (2 to 17 atoms): 13 to 165 s each on 16 vCPUs (AMD EPYC, Intel Xeon).", "r²SCAN+rVV10 single point of a molecule in our DFT code, with a search for lower electronic states, 4 runs (2 to 16 atoms): 37 to 61 s each on 8 vCPUs (AMD EPYC).", "rev-vdW-DF2 single point of a molecule in our DFT code, with a search for lower electronic states, 3 runs (2 to 16 atoms): 21 to 47 s each on 8 vCPUs (AMD EPYC).", "RPBE single point of a molecule in our DFT code, with a search for lower electronic states, 3 runs (2 to 16 atoms): 9 to 29 s each on 8 vCPUs (AMD EPYC).", "HSE06-D3(BJ) single point of a molecule in our DFT code, with a search for lower electronic states, 2 runs (16 to 17 atoms): 27 to 163 s each on 16 vCPUs (AMD EPYC, Intel Xeon).", "ωB97M-V single point of a molecule in our DFT code, with a search for lower electronic states, 2 runs (16 to 17 atoms): 129 to 591 s each on 16 vCPUs (AMD EPYC, Intel Xeon).", "HSE06-D3(BJ) single point of a molecule in our DFT code, with a search for lower electronic states (2 atoms): 17 s on 8 vCPUs (AMD EPYC).", "ωB97M-V single point of a molecule in our DFT code, with a search for lower electronic states (2 atoms): 60 s on 8 vCPUs (AMD EPYC).", "r²SCAN+rVV10 single point of a molecule in our DFT code, with a search for lower electronic states (17 atoms): 104 s on 16 vCPUs (Intel Xeon 6975P-C).", "rev-vdW-DF2 single point of a molecule in our DFT code, with a search for lower electronic states (17 atoms): 48 s on 16 vCPUs (AMD EPYC).", "RPBE single point of a molecule in our DFT code, with a search for lower electronic states (17 atoms): 34 s on 16 vCPUs (Intel Xeon).", "HSE06-D3(BJ) single point of a molecule in our DFT code, with a search for lower electronic states (3 atoms): 15 s on one H200.", "ωB97M-V single point of a molecule in our DFT code, with a search for lower electronic states (3 atoms): 23 s on one H200.", "r²SCAN+rVV10 single point of the bulk crystal in our DFT code, with a search for lower electronic states (3 atoms): 7 s on 16 vCPUs (AMD EPYC).", "rev-vdW-DF2 single point of the bulk crystal in our DFT code, with a search for lower electronic states (3 atoms): 6 s on 16 vCPUs (AMD EPYC).", "RPBE single point of the bulk crystal in our DFT code, with a search for lower electronic states (3 atoms): 6 s on 16 vCPUs (AMD EPYC).", "HSE06-D3(BJ) single point of the bulk crystal in our DFT code, with a search for lower electronic states (3 atoms): 14 s on one H100.", "ωB97M-V single point of the bulk crystal in our DFT code, with a search for lower electronic states (3 atoms): 23 s on one H200."]}